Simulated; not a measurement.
{"material": "Be on c-BN(001)", "family": "contacts to nitride semiconductors", "design": {"semiconductor": "c-BN", "face": "(001)", "contact": "Be"}, "name": "Be on c-BN(001)", "semiconductor": "c-BN", "semiconductor_face": "(001)", "contact": "Be", "contact_structure": "hcp", "contact_space_group": "P6_3/mmc", "spin": "none, so any magnetic order is left out", "terminating_element": null, "segregated_element": null, "method": "Periodic cells of alternating semiconductor and contact, each with two interfaces and its own orientation of the contact, which takes the strain. The learned potential PET-MAD chose each cell's endings and arrangement. Our DFT code then relaxed all but the semiconductor's middle in r²SCAN (PAW, 480 eV). A barrier joins r²SCAN's Fermi level to the bulk's HSE06 band edges through the electrostatic potential in that middle, with spin–orbit coupling in the valence edge. It and the interface energy are means of the cell's two interfaces. The interface energy is against the bulk semiconductor and the strained contact, whose strain energy is the learned potential's, at the chemical potentials given, which are in the middle of any range that is left free, and against the pure element for any added atoms. That with no reservoir has each cell at the potentials that favour it least, of those that the two crystals allow. A relaxation has settled once its forces are under 0.12 eV/Å and the next step promises under 0.03 eV, or once they are under 0.35 eV/Å and two steps have gained under 0.03 eV.", "check_against_measurements": {"summary": "This method failed its comparison with measurements on such contacts. Against published electron barriers of 13 contacts on GaN and AlN, it was 1.16 eV off (root mean square), though studies of n-type and p-type layers differ by more than that among themselves. Within one study, the difference between two contacts was 1.00 eV off, which is worse than the 0.42 eV of predicting none. AlGaN₂, BN, most compounds and interface energies are unchecked. That comparison came before the search was made to favour stoichiometric faces, and a rerun of most of its cases was still worse than predicting none. The calculated gaps of GaN and AlN are 3.15 and 5.61 eV, against a measured 3.43 (Liu et al., MRS Proceedings) and 6.02 (Physical Review B 82, 075208, 2010). So these values are this method's, and aren't known to be a real contact's.", "properties": {}}, "notes": ["every interface is clean and at 0 K; the search lets the outer 3 to 4 Å of each crystal mix, which for a reactive metal can take up most or all of the contact, as that may be only 11 Å thick", "the search is short and can miss the lowest arrangement, and the barriers have no image lowering or band bending", "the k-mesh is shifted to leave out the zone's centre, so states at a band's very edge aren't sampled; a negative barrier means that the Fermi level lies in the band, and its size is rough", "VASP supplied the band edges' small steps from the k-mesh to the true extrema, and the spin–orbit shift", "in choosing the cells, any more or less N than a stoichiometric face has was priced at whichever end of the semiconductor's range of chemical potentials favours it least"], "caution": "Some of these results are doubtful; see the notes after them.", "electron_barrier_eV": 3.17, "hole_barrier_eV": 2.61, "hse06_band_gap_eV": 5.78, "interface_energy_J_per_m2": 2.16, "interface_energy_with_no_reservoir_J_per_m2": 3.43, "values_are": "means over the cells", "cells_without_a_result": 0, "barrier_standard_error_eV": 0.49, "barrier_standard_error_is": "from these cells' scatter", "chemical_potentials_against_the_elements_eV": {"B": -1.32, "N": -1.32, "Be": 0.0}, "cells": [{"contact_face": "(0001)", "contact_strains_percent": [3.7, -5.5], "area_angstrom2": 52.2, "formula": "B80Be100N87", "electron_barrier_eV": 4.07, "hole_barrier_eV": 1.71, "interface_energy_J_per_m2": 1.61, "rough_electron_barriers_at_the_semiconductors_upper_and_lower_faces_from_the_field_in_its_middle_eV": [5.65, 2.48], "k_mesh": [6, 4, 1], "largest_force_eV_per_angstrom": 0.153, "relaxation_settled": true, "thickest_mixed_layer_angstrom": 0.0, "contact_atoms": 100, "contact_atoms_over_3.6_angstrom_from_the_semiconductors": 60, "structure_from_the_learned_potential": {"lattice_angstrom": [[2.555, 5.11, 0.0], [-7.665, 5.11, 0.0], [2.964, -0.567, 34.785]], "species": ["Be", "Be", "Be", "Be", "Be", "Be", "Be", "Be", "Be", "Be", "Be", "Be", "Be", "Be", "Be", "Be", "Be", "Be", "Be", "Be", "N", "N", "N", "N", "N", "N", "N", "B", "B", "B", "B", "B", "B", "B", "B", "N", "N", "N", "N", "N", "N", "N", "N", "B", "B", "B", "B", "B", "B", "B", "B", "N", "N", "N", "N", "N", "N", "N", "N", "B", "B", "B", "B", "B", "B", "B", "B", "N", "N", "N", "N", "N", "N", "N", "N", "B", "B", "B", "B", "B", "B", "B", "B", "N", "N", "N", "N", "N", "N", "N", "N", "B", "B", "B", "B", "B", "B", "B", "B", "N", "N", "N", "N", "N", "N", "N", "N", "B", "B", "B", "B", "B", "B", "B", "B", "N", "N", "N", "N", "N", "N", "N", "N", "B", "B", "B", "B", "B", "B", "B", "B", "N", "N", "N", "N", "N", "N", "N", "N", "B", "B", "B", "B", "B", "B", "B", "B", "N", "N", "N", "N", "N", "N", "N", "N", "B", "B", "B", "B", "B", "B", "B", "B", "N", "N", "N", "N", "N", "N", "N", "N", "B", "B", "B", "B", "B", "B", "B", "B", "N", "N", "N", "N", "N", "N", "N", "N", "Be", "Be", "Be", "Be", "Be", "Be", "Be", "Be", "Be", "Be", "Be", "Be", "Be", "Be", "Be", "Be", "Be", "Be", "Be", "Be", "Be", "Be", "Be", "Be", "Be", "Be", "Be", "Be", "Be", "Be", "Be", "Be", "Be", "Be", "Be", "Be", "Be", "Be", "Be", "Be", "Be", "Be", "Be", "Be", "Be", "Be", "Be", "Be", "Be", "Be", "Be", "Be", "Be", "Be", "Be", "Be", "Be", "Be", "Be", "Be", "Be", "Be", "Be", "Be", "Be", "Be", "Be", "Be", "Be", "Be", "Be", "Be", "Be", "Be", "Be", "Be", "Be", "Be", "Be", "Be"], "cartesian_positions_angstrom": [[-2.498, 2.287, -13.06], [-0.22, 5.259, -13.055], [-3.978, 7.842, -13.02], [-6.366, 4.885, -13.02], [-0.45, 3.134, -12.99], [-2.248, 4.43, -12.978], [-2.022, 6.569, -12.884], [-0.638, 1.012, -12.887], [-4.147, 5.729, -12.875], [-6.173, 6.98, -12.861], [-4.351, 3.6, -12.77], [1.708, 3.989, -12.736], [-4.948, 7.64, -11.049], [-5.308, 5.082, -11.045], [-2.798, 7.74, -11.023], [-7.454, 5.038, -11.02], [-2.699, 2.608, -10.915], [0.122, 2.457, -10.916], [-2.679, 5.229, -10.915], [0.159, 5.087, -10.903], [-3.852, 8.938, -10.358], [-0.003, 6.403, -9.972], [-5.115, 6.369, -9.945], [-0.009, 1.156, -9.94], [0.027, 3.782, -9.93], [-2.558, 6.525, -9.944], [-2.58, 3.895, -9.935], [-1.292, 1.263, -9.103], [-1.272, 6.422, -9.108], [-6.397, 6.354, -9.084], [-3.83, 6.411, -9.087], [-1.278, 3.84, -9.044], [-3.839, 8.938, -8.91], [0.983, 3.812, -8.838], [-3.532, 3.864, -8.839], [-6.383, 7.656, -8.137], [1.276, 5.085, -8.13], [-1.28, 5.13, -8.14], [-3.836, 5.122, -8.13], [-3.827, 2.591, -8.132], [-6.383, 5.084, -8.127], [-1.275, 2.55, -8.132], [-3.842, 7.682, -8.128], [2.543, 5.092, -7.198], [-2.52, 5.133, -7.202], [-5.122, 7.662, -7.2], [-0.028, 2.54, -7.198], [-0.032, 5.121, -7.206], [-2.526, 2.554, -7.203], [-5.098, 5.111, -7.199], [-2.539, 7.683, -7.206], [-0.004, 1.266, -6.321], [-5.107, 6.388, -6.323], [-2.55, 6.403, -6.322], [-2.539, 3.841, -6.319], [0.005, 6.391, -6.315], [-0.009, 3.832, -6.32], [-5.114, 8.931, -6.309], [-5.095, 3.838, -6.315], [-6.384, 6.382, -5.413], [-3.831, 6.392, -5.405], [1.268, 3.832, -5.402], [-1.275, 1.275, -5.396], [-3.824, 8.94, -5.405], [-1.272, 3.835, -5.402], [-3.819, 3.837, -5.405], [-1.274, 6.399, -5.399], [-1.277, 5.113, -4.517], [-3.83, 7.666, -4.515], [1.273, 2.546, -4.524], [1.278, 5.11, -4.511], [-3.83, 5.113, -4.515], [-3.829, 2.563, -4.51], [-1.276, 2.558, -4.512], [-6.381, 5.109, -4.522], [-5.112, 7.666, -3.608], [0.008, -0.002, -3.605], [-2.551, 5.114, -3.602], [-2.554, 7.667, -3.601], [-5.108, 5.109, -3.601], [0.004, 2.554, -3.602], [-0.001, 5.112, -3.603], [-2.551, 2.552, -3.6], [-5.11, 8.942, -2.71], [0.0, 1.278, -2.71], [-2.555, 6.387, -2.71], [-5.11, 3.832, -2.71], [-5.11, 6.387, -2.71], [0.0, 3.832, -2.71], [0.0, 6.387, -2.71], [-2.555, 3.832, -2.71], [-3.832, 6.387, -1.807], [-3.832, 8.942, -1.807], [-1.278, 3.832, -1.807], [-1.278, 6.387, -1.807], [-3.832, 3.832, -1.807], [-6.387, 6.387, -1.807], [1.278, 3.832, -1.807], [-1.278, 1.278, -1.807], [-3.832, 7.665, -0.903], [-6.387, 5.11, -0.903], [-1.278, 5.11, -0.903], [-1.278, 7.665, -0.903], [-3.832, 5.11, -0.903], [-6.387, 7.665, -0.903], [1.278, 5.11, -0.903], [-1.278, 2.555, -0.903], [-2.555, 5.11, 0.0], [-2.555, 7.665, 0.0], [0.0, 2.555, 0.0], [0.0, 5.11, 0.0], [-2.555, 2.555, 0.0], [-5.11, 5.11, 0.0], [-5.11, 7.665, 0.0], [0.0, 0.0, 0.0], [-2.555, 6.387, 0.903], [-5.11, 3.832, 0.903], [0.0, 3.832, 0.903], [0.0, 6.387, 0.903], [-2.555, 3.832, 0.903], [-5.11, 6.387, 0.903], [-5.11, 8.942, 0.903], [0.0, 1.278, 0.903], [-1.278, 3.832, 1.807], [-1.278, 6.387, 1.807], [-6.387, 6.387, 1.807], [1.278, 3.832, 1.807], [-1.278, 1.278, 1.807], [-3.832, 3.832, 1.807], [-3.832, 6.387, 1.807], [-3.832, 8.942, 1.807], [-1.278, 5.11, 2.71], [-1.278, 7.665, 2.71], [-6.387, 7.665, 2.71], [1.278, 5.11, 2.71], [-1.278, 2.555, 2.71], [-3.832, 5.11, 2.71], [-3.832, 7.665, 2.71], [-6.387, 5.11, 2.71], [0.0, 2.557, 3.619], [-0.001, 5.116, 3.62], [-5.109, 5.106, 3.622], [-5.109, 7.66, 3.617], [0.001, 0.0, 3.618], [-2.554, 2.558, 3.622], [-2.553, 5.113, 3.619], [-2.554, 7.668, 3.62], [0.004, 3.837, 4.513], [-5.112, 8.94, 4.511], [-2.557, 6.389, 4.513], [-5.109, 6.386, 4.514], [-0.002, 1.278, 4.513], [-0.001, 6.392, 4.517], [-5.114, 3.828, 4.517], [-2.555, 3.836, 4.515], [1.28, 3.838, 5.422], [-3.834, 8.941, 5.419], [-3.831, 6.379, 5.418], [-6.387, 6.4, 5.416], [-1.275, 3.836, 5.423], [-1.28, 6.388, 5.427], [-1.277, 1.287, 5.423], [-3.834, 3.832, 5.418], [-3.833, 7.657, 6.301], [-6.386, 5.116, 6.299], [-3.827, 5.103, 6.311], [-1.283, 7.668, 6.31], [1.279, 2.564, 6.307], [1.282, 5.119, 6.306], [-1.274, 5.109, 6.317], [-1.275, 2.563, 6.312], [-5.106, 5.106, 7.23], [-5.107, 7.668, 7.218], [-7.661, 5.127, 7.23], [-2.561, 7.657, 7.234], [-2.554, 5.11, 7.243], [-2.555, 2.563, 7.245], [0.007, 2.571, 7.236], [0.011, 5.117, 7.242], [-5.1, 8.949, 8.096], [-5.115, 3.823, 8.112], [-5.105, 6.391, 8.097], [0.013, 1.297, 8.116], [0.006, 6.391, 8.13], [-2.558, 6.384, 8.129], [-2.558, 3.841, 8.132], [0.007, 3.846, 8.131], [-1.255, 1.377, 9.05], [1.308, 3.868, 9.046], [-6.368, 6.406, 9.049], [-3.839, 8.951, 9.048], [-3.854, 6.341, 9.05], [-1.274, 3.904, 9.069], [-3.852, 3.731, 9.06], [-1.284, 6.342, 9.075], [-5.099, 7.707, 10.996], [-5.303, 5.564, 11.038], [-4.89, 9.845, 11.028], [-1.246, 5.142, 11.092], [-2.951, 8.534, 11.11], [-1.044, 7.294, 11.115], [-1.458, 2.997, 11.116], [0.414, 1.757, 11.09], [-3.182, 6.418, 11.168], [-3.389, 4.31, 11.163], [0.868, 5.988, 11.16], [0.644, 3.875, 11.156], [-4.026, 5.428, 12.926], [-4.238, 3.295, 12.921], [-1.888, 6.277, 12.906], [-5.903, 6.711, 12.886], [-6.125, 4.58, 12.898], [-3.802, 7.56, 12.918], [-0.154, 2.865, 12.9], [-0.355, 0.736, 12.895], [-5.679, 8.834, 12.894], [-2.091, 4.153, 12.902], [-2.303, 2.028, 12.903], [0.047, 5.003, 12.906], [-3.155, 6.417, 14.704], [-3.367, 4.289, 14.7], [-1.026, 7.271, 14.695], [-5.073, 7.695, 14.686], [-5.288, 5.566, 14.691], [-2.945, 8.546, 14.701], [0.681, 3.865, 14.69], [0.467, 1.734, 14.686], [-4.857, 9.824, 14.684], [-1.238, 5.144, 14.694], [-1.449, 3.016, 14.694], [0.894, 5.996, 14.691], [-4.005, 5.427, 16.477], [-4.219, 3.298, 16.479], [-1.875, 6.279, 16.479], [-5.923, 6.703, 16.466], [-6.135, 4.573, 16.473], [-3.793, 7.555, 16.481], [-0.174, 2.872, 16.476], [-0.387, 0.742, 16.468], [-5.71, 8.832, 16.466], [-2.087, 4.15, 16.479], [-2.3, 2.023, 16.476], [0.041, 5.003, 16.476], [-3.153, 6.416, 18.268], [-3.367, 4.287, 18.252], [-1.023, 7.27, 18.253], [-5.068, 7.695, 18.248], [-5.281, 5.564, 18.256], [-2.938, 8.542, 18.277], [0.675, 3.864, 18.253], [0.464, 1.735, 18.244], [-4.857, 9.825, 18.242], [-1.241, 5.145, 18.265], [-1.456, 3.015, 18.273], [0.887, 5.993, 18.258], [-4.011, 5.442, 20.045], [-4.221, 3.3, 20.064], [-1.879, 6.267, 20.064], [-5.911, 6.68, 20.011], [-6.119, 4.565, 20.034], [-3.785, 7.563, 20.072], [-0.187, 2.886, 20.058], [-0.391, 0.733, 20.034], [-5.713, 8.809, 20.02], [-2.08, 4.147, 20.049], [-2.283, 2.025, 20.04], [0.044, 5.018, 20.046]]}, "structure_relaxed_in_r2scan": {"lattice_angstrom": [[2.555, 5.11, 0.0], [-7.665, 5.11, 0.0], [2.924, -0.623, 34.848]], "species": ["Be", "Be", "Be", "Be", "Be", "Be", "Be", "Be", "Be", "Be", "Be", "Be", "Be", "Be", "Be", "Be", "Be", "Be", "Be", "Be", "N", "N", "N", "N", "N", "N", "N", "B", "B", "B", "B", "B", "B", "B", "B", "N", "N", "N", "N", "N", "N", "N", "N", "B", "B", "B", "B", "B", "B", "B", "B", "N", "N", "N", "N", "N", "N", "N", "N", "B", "B", "B", "B", "B", "B", "B", "B", "N", "N", "N", "N", "N", "N", "N", "N", "B", "B", "B", "B", "B", "B", "B", "B", "N", "N", "N", "N", "N", "N", "N", "N", "B", "B", "B", "B", "B", "B", "B", "B", "N", "N", "N", "N", "N", "N", "N", "N", "B", "B", "B", "B", "B", "B", "B", "B", "N", "N", "N", "N", "N", "N", "N", "N", "B", "B", "B", "B", "B", "B", "B", "B", "N", "N", "N", "N", "N", "N", "N", "N", "B", "B", "B", "B", "B", "B", "B", "B", "N", "N", "N", "N", "N", "N", "N", "N", "B", "B", "B", "B", "B", "B", "B", "B", "N", "N", "N", "N", "N", "N", "N", "N", "B", "B", "B", "B", "B", "B", "B", "B", "N", "N", "N", "N", "N", "N", "N", "N", "Be", "Be", "Be", "Be", "Be", "Be", "Be", "Be", "Be", "Be", "Be", "Be", "Be", "Be", "Be", "Be", "Be", "Be", "Be", "Be", "Be", "Be", "Be", "Be", "Be", "Be", "Be", "Be", "Be", "Be", "Be", "Be", "Be", "Be", "Be", "Be", "Be", "Be", "Be", "Be", "Be", "Be", "Be", "Be", "Be", "Be", "Be", "Be", "Be", "Be", "Be", "Be", "Be", "Be", "Be", "Be", "Be", "Be", "Be", "Be", "Be", "Be", "Be", "Be", "Be", "Be", "Be", "Be", "Be", "Be", "Be", "Be", "Be", "Be", "Be", "Be", "Be", "Be", "Be", "Be"], "cartesian_positions_angstrom": [[-2.406, 2.37, -13.049], [-0.156, 5.345, -13.046], [-3.926, 7.909, -13.005], [-6.35, 4.956, -12.999], [-0.372, 3.222, -12.978], [-2.186, 4.511, -12.973], [-1.957, 6.659, -12.879], [-0.582, 1.084, -12.892], [-4.116, 5.803, -12.851], [-6.119, 7.049, -12.874], [-4.267, 3.678, -12.688], [1.709, 4.05, -12.696], [-4.916, 7.699, -11.026], [-5.299, 5.07, -11.023], [-2.772, 7.762, -11.004], [-7.442, 5.013, -11.003], [-2.702, 2.587, -10.911], [0.115, 2.465, -10.907], [-2.675, 5.202, -10.904], [0.138, 5.077, -10.912], [-3.826, 8.942, -10.328], [-0.0, 6.387, -9.964], [-5.108, 6.388, -9.957], [-0.0, 1.156, -9.945], [0.016, 3.784, -9.923], [-2.554, 6.509, -9.943], [-2.573, 3.88, -9.922], [-1.286, 1.253, -9.113], [-1.269, 6.41, -9.111], [-6.389, 6.357, -9.102], [-3.83, 6.417, -9.1], [-1.278, 3.832, -9.05], [-3.831, 8.942, -8.902], [0.989, 3.805, -8.862], [-3.543, 3.857, -8.86], [-6.379, 7.654, -8.137], [1.275, 5.076, -8.136], [-1.274, 5.124, -8.129], [-3.838, 5.118, -8.137], [-3.83, 2.587, -8.133], [-6.382, 5.094, -8.122], [-1.283, 2.54, -8.13], [-3.84, 7.682, -8.122], [2.54, 5.094, -7.211], [-2.521, 5.127, -7.213], [-5.118, 7.666, -7.207], [-0.034, 2.537, -7.216], [-0.026, 5.113, -7.21], [-2.529, 2.549, -7.209], [-5.101, 5.108, -7.209], [-2.542, 7.679, -7.21], [-0.004, 1.268, -6.327], [-5.113, 6.386, -6.325], [-2.55, 6.396, -6.324], [-2.548, 3.839, -6.316], [0.002, 6.386, -6.319], [-0.008, 3.824, -6.317], [-5.114, 8.938, -6.314], [-5.104, 3.837, -6.316], [-6.391, 6.382, -5.409], [-3.832, 6.392, -5.412], [1.272, 3.832, -5.407], [-1.279, 1.273, -5.405], [-3.831, 8.94, -5.405], [-1.278, 3.832, -5.403], [-3.827, 3.834, -5.405], [-1.273, 6.392, -5.406], [-1.279, 5.112, -4.515], [-3.834, 7.664, -4.515], [1.275, 2.553, -4.52], [1.275, 5.109, -4.513], [-3.829, 5.114, -4.519], [-3.83, 2.556, -4.513], [-1.276, 2.552, -4.514], [-6.387, 5.107, -4.516], [-5.113, 7.664, -3.603], [-0.0, -0.0, -3.603], [-2.555, 5.111, -3.602], [-2.555, 7.665, -3.603], [-5.108, 5.111, -3.604], [0.001, 2.553, -3.602], [-0.002, 5.11, -3.602], [-2.553, 2.554, -3.602], [-5.11, 8.942, -2.71], [0.0, 1.278, -2.71], [-2.555, 6.387, -2.71], [-5.11, 3.832, -2.71], [-5.11, 6.387, -2.71], [0.0, 3.832, -2.71], [0.0, 6.387, -2.71], [-2.555, 3.832, -2.71], [-3.832, 6.387, -1.807], [-3.832, 8.942, -1.807], [-1.278, 3.832, -1.807], [-1.278, 6.387, -1.807], [-3.832, 3.832, -1.807], [-6.387, 6.387, -1.807], [1.278, 3.832, -1.807], [-1.278, 1.278, -1.807], [-3.832, 7.665, -0.903], [-6.387, 5.11, -0.903], [-1.278, 5.11, -0.903], [-1.278, 7.665, -0.903], [-3.832, 5.11, -0.903], [-6.387, 7.665, -0.903], [1.278, 5.11, -0.903], [-1.278, 2.555, -0.903], [-2.555, 5.11, 0.0], [-2.555, 7.665, 0.0], [0.0, 2.555, 0.0], [0.0, 5.11, 0.0], [-2.555, 2.555, 0.0], [-5.11, 5.11, 0.0], [-5.11, 7.665, 0.0], [0.0, 0.0, 0.0], [-2.555, 6.387, 0.903], [-5.11, 3.832, 0.903], [0.0, 3.832, 0.903], [0.0, 6.387, 0.903], [-2.555, 3.832, 0.903], [-5.11, 6.387, 0.903], [-5.11, 8.942, 0.903], [0.0, 1.278, 0.903], [-1.278, 3.832, 1.807], [-1.278, 6.387, 1.807], [-6.387, 6.387, 1.807], [1.278, 3.832, 1.807], [-1.278, 1.278, 1.807], [-3.832, 3.832, 1.807], [-3.832, 6.387, 1.807], [-3.832, 8.942, 1.807], [-1.278, 5.11, 2.71], [-1.278, 7.665, 2.71], [-6.387, 7.665, 2.71], [1.278, 5.11, 2.71], [-1.278, 2.555, 2.71], [-3.832, 5.11, 2.71], [-3.832, 7.665, 2.71], [-6.387, 5.11, 2.71], [-0.0, 2.556, 3.622], [-0.0, 5.111, 3.622], [-5.11, 5.109, 3.621], [-5.11, 7.665, 3.621], [-0.0, 0.001, 3.621], [-2.555, 2.555, 3.623], [-2.555, 5.11, 3.622], [-2.554, 7.664, 3.622], [-0.0, 3.834, 4.513], [-5.11, 8.943, 4.51], [-2.554, 6.386, 4.512], [-5.109, 6.386, 4.51], [-0.0, 1.279, 4.512], [0.0, 6.388, 4.514], [-5.11, 3.831, 4.512], [-2.554, 3.832, 4.513], [1.278, 3.835, 5.426], [-3.833, 8.941, 5.424], [-3.832, 6.384, 5.426], [-6.387, 6.389, 5.424], [-1.278, 3.834, 5.431], [-1.277, 6.386, 5.432], [-1.278, 1.281, 5.43], [-3.831, 3.83, 5.428], [-3.832, 7.66, 6.311], [-6.387, 5.11, 6.31], [-3.832, 5.105, 6.316], [-1.277, 7.663, 6.319], [1.279, 2.558, 6.312], [1.278, 5.115, 6.316], [-1.277, 5.11, 6.322], [-1.278, 2.559, 6.32], [-5.112, 5.102, 7.231], [-5.108, 7.664, 7.228], [-7.663, 5.117, 7.231], [-2.558, 7.658, 7.239], [-2.558, 5.107, 7.246], [-2.556, 2.555, 7.249], [0.004, 2.563, 7.239], [0.003, 5.114, 7.246], [-5.105, 8.946, 8.108], [-5.116, 3.824, 8.117], [-5.113, 6.38, 8.108], [0.008, 1.286, 8.117], [0.001, 6.388, 8.138], [-2.561, 6.385, 8.13], [-2.558, 3.833, 8.139], [0.006, 3.837, 8.13], [-1.258, 1.327, 9.035], [1.301, 3.849, 9.028], [-6.378, 6.388, 9.029], [-3.84, 8.948, 9.029], [-3.854, 6.372, 9.029], [-1.27, 3.866, 9.049], [-3.853, 3.792, 9.039], [-1.286, 6.369, 9.051], [-5.081, 7.725, 11.003], [-5.274, 5.586, 11.029], [-4.883, 9.864, 11.032], [-1.229, 5.152, 11.157], [-2.912, 8.563, 11.091], [-1.006, 7.297, 11.163], [-1.454, 3.01, 11.177], [0.428, 1.774, 11.1], [-3.122, 6.438, 11.149], [-3.341, 4.317, 11.173], [0.868, 6.001, 11.192], [0.64, 3.891, 11.165], [-4.037, 5.439, 12.959], [-4.256, 3.306, 12.96], [-1.909, 6.282, 12.959], [-5.906, 6.718, 12.938], [-6.135, 4.589, 12.946], [-3.81, 7.57, 12.956], [-0.149, 2.868, 12.952], [-0.351, 0.744, 12.94], [-5.68, 8.842, 12.937], [-2.114, 4.152, 12.96], [-2.316, 2.023, 12.96], [0.044, 5.0, 12.959], [-3.165, 6.417, 14.745], [-3.379, 4.288, 14.742], [-1.034, 7.27, 14.742], [-5.082, 7.697, 14.736], [-5.296, 5.568, 14.736], [-2.953, 8.548, 14.745], [0.671, 3.86, 14.74], [0.458, 1.73, 14.736], [-4.868, 9.825, 14.734], [-1.247, 5.141, 14.745], [-1.46, 3.01, 14.746], [0.885, 5.99, 14.74], [-4.01, 5.428, 16.524], [-4.226, 3.297, 16.528], [-1.881, 6.272, 16.527], [-5.93, 6.706, 16.515], [-6.143, 4.577, 16.519], [-3.798, 7.558, 16.528], [-0.182, 2.872, 16.531], [-0.391, 0.742, 16.517], [-5.719, 8.834, 16.519], [-2.1, 4.144, 16.53], [-2.311, 2.017, 16.527], [0.032, 5.002, 16.529], [-3.162, 6.412, 18.315], [-3.385, 4.288, 18.297], [-1.036, 7.269, 18.295], [-5.073, 7.697, 18.305], [-5.291, 5.566, 18.303], [-2.952, 8.544, 18.33], [0.664, 3.86, 18.309], [0.459, 1.735, 18.298], [-4.866, 9.83, 18.294], [-1.25, 5.142, 18.318], [-1.464, 3.007, 18.332], [0.882, 5.984, 18.308], [-4.01, 5.445, 20.099], [-4.226, 3.3, 20.11], [-1.877, 6.266, 20.106], [-5.897, 6.689, 20.066], [-6.111, 4.574, 20.089], [-3.775, 7.568, 20.12], [-0.221, 2.9, 20.127], [-0.407, 0.744, 20.083], [-5.728, 8.817, 20.073], [-2.108, 4.144, 20.102], [-2.306, 2.025, 20.082], [0.02, 5.027, 20.105]]}}, {"contact_face": "(10-10)", "contact_strains_percent": [0.9, -3.8], "area_angstrom2": 39.2, "formula": "B54Be60N58", "electron_barrier_eV": 2.39, "hole_barrier_eV": 3.39, "interface_energy_J_per_m2": 2.56, "k_mesh": [6, 4, 1], "largest_force_eV_per_angstrom": 0.29, "relaxation_settled": true, "thickest_mixed_layer_angstrom": 0.0, "contact_atoms": 60, "contact_atoms_over_3.6_angstrom_from_the_semiconductors": 32, "structure_from_the_learned_potential": {"lattice_angstrom": [[2.555, 5.11, 0.0], [-5.11, 5.11, 0.0], [1.777, 1.461, 30.06]], "species": ["Be", "Be", "Be", "Be", "Be", "Be", "Be", "Be", "Be", "Be", "Be", "Be", "Be", "Be", "Be", "Be", "Be", "Be", "Be", "Be", "N", "N", "N", "N", "N", "B", "B", "B", "B", "B", "B", "N", "N", "N", "N", "N", "N", "B", "B", "B", "B", "B", "B", "N", "N", "N", "N", "N", "N", "B", "B", "B", "B", "B", "B", "N", "N", "N", "N", "N", "N", "B", "B", "B", "B", "B", "B", "N", "N", "N", "N", "N", "N", "B", "B", "B", "B", "B", "B", "N", "N", "N", "N", "N", "N", "B", "B", "B", "B", "B", "B", "N", "N", "N", "N", "N", "N", "B", "B", "B", "B", "B", "B", "N", "N", "N", "N", "N", "N", "B", "B", "B", "B", "B", "B", "N", "N", "N", "N", "N", "N", "B", "B", "B", "B", "B", "B", "N", "N", "N", "N", "N", "Be", "Be", "Be", "Be", "Be", "Be", "Be", "Be", "Be", "Be", "Be", "Be", "Be", "Be", "Be", "Be", "Be", "Be", "Be", "Be", "Be", "Be", "Be", "Be", "Be", "Be", "Be", "Be", "Be", "Be", "Be", "Be", "Be", "Be", "Be", "Be", "Be", "Be", "Be", "Be"], "cartesian_positions_angstrom": [[-0.846, 3.939, -12.848], [-4.453, 6.003, -12.847], [-2.375, 7.075, -12.837], [-0.35, 8.026, -12.825], [1.179, 4.973, -12.777], [-3.923, 4.34, -11.716], [-3.258, 8.473, -11.421], [0.436, 6.54, -11.389], [-0.146, 2.434, -11.35], [-3.212, 6.236, -11.064], [-2.024, 3.775, -11.038], [0.09, 4.498, -10.911], [2.244, 5.471, -10.88], [-1.365, 7.558, -10.871], [-1.392, 5.772, -9.709], [-3.677, 4.413, -9.677], [1.143, 6.4, -9.134], [1.345, 3.833, -9.112], [-1.257, 3.866, -9.031], [-3.757, 6.362, -9.025], [1.28, 5.116, -8.143], [-3.821, 4.999, -8.13], [-1.277, 5.215, -8.125], [-1.306, 2.568, -8.113], [-3.795, 7.658, -8.105], [-2.559, 10.186, -7.289], [-2.546, 5.109, -7.285], [0.008, 5.148, -7.283], [0.001, 2.55, -7.213], [-2.272, 2.571, -7.042], [-2.84, 7.655, -7.024], [-2.558, 3.823, -6.323], [-2.552, 6.395, -6.32], [-0.001, 1.264, -6.315], [0.001, 6.425, -6.323], [-2.551, 8.913, -6.318], [-0.004, 3.845, -6.313], [-1.274, 6.404, -5.41], [-1.277, 8.927, -5.406], [-3.859, 6.374, -5.393], [-1.252, 3.848, -5.39], [-1.249, 1.275, -5.387], [1.249, 3.843, -5.386], [-3.831, 5.098, -4.514], [-1.276, 7.663, -4.504], [-1.28, 5.125, -4.517], [1.274, 5.114, -4.507], [1.268, 2.551, -4.504], [-1.273, 2.561, -4.5], [0.002, 0.0, -3.606], [-0.001, 2.556, -3.593], [-0.005, 5.111, -3.602], [-2.552, 2.56, -3.599], [-2.553, 5.11, -3.604], [-2.558, 7.661, -3.604], [0.0, 1.278, -2.71], [0.0, 3.832, -2.71], [0.0, 6.387, -2.71], [-2.555, 3.832, -2.71], [-2.555, 6.387, -2.71], [-2.555, 8.942, -2.71], [-1.278, 8.942, -1.807], [-3.832, 6.387, -1.807], [1.278, 3.832, -1.807], [-1.278, 1.278, -1.807], [-1.278, 3.832, -1.807], [-1.278, 6.387, -1.807], [-3.832, 5.11, -0.903], [-3.832, 7.665, -0.903], [1.278, 5.11, -0.903], [-1.278, 2.555, -0.903], [-1.278, 5.11, -0.903], [-1.278, 7.665, -0.903], [-2.555, 2.555, 0.0], [-2.555, 5.11, 0.0], [-2.555, 7.665, 0.0], [0.0, 0.0, 0.0], [0.0, 2.555, 0.0], [0.0, 5.11, 0.0], [-2.555, 3.832, 0.903], [-2.555, 6.387, 0.903], [-2.555, 8.942, 0.903], [0.0, 1.278, 0.903], [0.0, 3.832, 0.903], [0.0, 6.387, 0.903], [-1.278, 1.278, 1.807], [-1.278, 3.832, 1.807], [-1.278, 6.387, 1.807], [-3.832, 3.832, 1.807], [-3.832, 6.387, 1.807], [1.278, 3.832, 1.807], [-1.278, 2.555, 2.71], [-1.278, 5.11, 2.71], [-1.278, 7.665, 2.71], [-3.832, 5.11, 2.71], [-3.832, 7.665, 2.71], [1.278, 5.11, 2.71], [0.003, -0.013, 3.604], [0.002, 2.559, 3.604], [-0.002, 5.109, 3.606], [-2.553, 2.567, 3.605], [-2.553, 5.108, 3.611], [-2.559, 7.669, 3.611], [0.0, 3.833, 4.505], [-0.002, 6.402, 4.51], [0.001, 1.264, 4.508], [-2.558, 8.936, 4.521], [-2.55, 3.838, 4.522], [-2.557, 6.386, 4.528], [-1.274, 1.281, 5.369], [-1.257, 3.846, 5.401], [1.265, 3.822, 5.399], [-1.284, 6.431, 5.413], [-3.832, 6.344, 5.415], [-1.281, 8.945, 5.438], [1.272, 5.088, 6.315], [-1.254, 5.106, 6.329], [-1.254, 2.574, 6.323], [1.255, 2.56, 6.326], [-1.281, 7.688, 6.343], [-3.837, 5.09, 6.343], [0.015, 5.394, 7.027], [0.007, 2.264, 7.053], [-2.54, 2.593, 7.248], [-2.551, 5.123, 7.275], [-2.57, 10.18, 7.293], [-2.588, 7.666, 7.307], [0.045, 6.359, 8.08], [0.025, 1.309, 8.123], [-2.543, 6.389, 8.129], [-2.494, 3.832, 8.132], [-2.67, 8.937, 8.205], [-1.225, 6.314, 9.004], [-1.299, 8.972, 9.061], [-1.247, 1.313, 9.1], [-3.804, 6.414, 9.157], [-1.737, 3.902, 9.57], [1.794, 3.872, 9.894], [-0.408, 2.766, 10.743], [0.174, 7.03, 10.842], [-3.872, 4.925, 10.898], [-1.961, 5.891, 10.92], [-0.094, 4.859, 10.998], [-1.682, 7.988, 11.305], [-0.686, 0.724, 11.332], [-3.7, 7.0, 11.35], [-2.104, 3.891, 11.581], [0.63, 3.401, 12.659], [-2.429, 9.487, 12.709], [-0.845, 6.427, 12.723], [-1.376, 2.339, 12.757], [-2.918, 5.421, 12.759], [-2.689, 7.463, 13.293], [0.936, 5.417, 13.344], [-3.194, 3.365, 13.348], [0.398, 1.326, 13.279], [-1.135, 4.392, 13.381], [1.673, 3.883, 14.646], [0.148, 6.938, 14.707], [-3.949, 4.909, 14.66], [-0.362, 2.85, 14.658], [-1.904, 5.942, 14.665], [-1.651, 7.977, 15.291], [-0.612, 0.815, 15.306], [-2.147, 3.874, 15.303], [-3.7, 6.964, 15.273], [-0.11, 4.896, 15.292], [-2.441, 9.494, 16.617], [-1.363, 2.353, 16.677], [-2.977, 5.407, 16.518], [0.661, 3.361, 16.622], [-0.884, 6.436, 16.729]]}, "structure_relaxed_in_r2scan": {"lattice_angstrom": [[2.555, 5.11, 0.0], [-5.11, 5.11, 0.0], [1.741, 1.404, 30.082]], "species": ["Be", "Be", "Be", "Be", "Be", "Be", "Be", "Be", "Be", "Be", "Be", "Be", "Be", "Be", "Be", "Be", "Be", "Be", "Be", "Be", "N", "N", "N", "N", "N", "B", "B", "B", "B", "B", "B", "N", "N", "N", "N", "N", "N", "B", "B", "B", "B", "B", "B", "N", "N", "N", "N", "N", "N", "B", "B", "B", "B", "B", "B", "N", "N", "N", "N", "N", "N", "B", "B", "B", "B", "B", "B", "N", "N", "N", "N", "N", "N", "B", "B", "B", "B", "B", "B", "N", "N", "N", "N", "N", "N", "B", "B", "B", "B", "B", "B", "N", "N", "N", "N", "N", "N", "B", "B", "B", "B", "B", "B", "N", "N", "N", "N", "N", "N", "B", "B", "B", "B", "B", "B", "N", "N", "N", "N", "N", "N", "B", "B", "B", "B", "B", "B", "N", "N", "N", "N", "N", "Be", "Be", "Be", "Be", "Be", "Be", "Be", "Be", "Be", "Be", "Be", "Be", "Be", "Be", "Be", "Be", "Be", "Be", "Be", "Be", "Be", "Be", "Be", "Be", "Be", "Be", "Be", "Be", "Be", "Be", "Be", "Be", "Be", "Be", "Be", "Be", "Be", "Be", "Be", "Be"], "cartesian_positions_angstrom": [[-0.769, 3.972, -12.865], [-4.39, 6.048, -12.866], [-2.294, 7.136, -12.834], [-0.293, 8.053, -12.848], [1.271, 5.006, -12.768], [-3.903, 4.361, -11.767], [-3.197, 8.501, -11.343], [0.494, 6.572, -11.386], [-0.084, 2.498, -11.25], [-3.15, 6.232, -11.091], [-1.992, 3.807, -11.062], [0.132, 4.548, -10.917], [2.333, 5.55, -10.874], [-1.298, 7.581, -10.867], [-1.358, 5.797, -9.712], [-3.65, 4.389, -9.7], [1.172, 6.38, -9.162], [1.322, 3.838, -9.128], [-1.307, 3.859, -9.066], [-3.831, 6.364, -9.08], [1.274, 5.11, -8.138], [-3.832, 5.003, -8.162], [-1.282, 5.217, -8.148], [-1.309, 2.56, -8.123], [-3.807, 7.651, -8.121], [-2.559, 10.186, -7.321], [-2.559, 5.111, -7.33], [-0.0, 5.145, -7.316], [-0.004, 2.555, -7.252], [-2.274, 2.564, -7.063], [-2.84, 7.655, -7.065], [-2.556, 3.829, -6.339], [-2.56, 6.392, -6.34], [0.002, 1.267, -6.331], [-0.006, 6.413, -6.331], [-2.554, 8.915, -6.335], [-0.006, 3.844, -6.329], [-1.283, 6.405, -5.43], [-1.279, 8.929, -5.433], [-3.862, 6.376, -5.417], [-1.254, 3.851, -5.42], [-1.252, 1.268, -5.418], [1.248, 3.846, -5.421], [-3.837, 5.104, -4.527], [-1.283, 7.669, -4.519], [-1.28, 5.119, -4.522], [1.279, 5.11, -4.517], [1.27, 2.56, -4.518], [-1.272, 2.561, -4.52], [0.0, -0.004, -3.612], [-0.002, 2.555, -3.612], [-0.001, 5.114, -3.614], [-2.555, 2.555, -3.617], [-2.56, 5.11, -3.618], [-2.561, 7.665, -3.614], [0.0, 1.278, -2.71], [0.0, 3.832, -2.71], [0.0, 6.387, -2.71], [-2.555, 3.832, -2.71], [-2.555, 6.387, -2.71], [-2.555, 8.942, -2.71], [-1.278, 8.942, -1.807], [-3.832, 6.387, -1.807], [1.278, 3.832, -1.807], [-1.278, 1.278, -1.807], [-1.278, 3.832, -1.807], [-1.278, 6.387, -1.807], [-3.832, 5.11, -0.903], [-3.832, 7.665, -0.903], [1.278, 5.11, -0.903], [-1.278, 2.555, -0.903], [-1.278, 5.11, -0.903], [-1.278, 7.665, -0.903], [-2.555, 2.555, 0.0], [-2.555, 5.11, 0.0], [-2.555, 7.665, 0.0], [0.0, 0.0, 0.0], [0.0, 2.555, 0.0], [0.0, 5.11, 0.0], [-2.555, 3.832, 0.903], [-2.555, 6.387, 0.903], [-2.555, 8.942, 0.903], [0.0, 1.278, 0.903], [0.0, 3.832, 0.903], [0.0, 6.387, 0.903], [-1.278, 1.278, 1.807], [-1.278, 3.832, 1.807], [-1.278, 6.387, 1.807], [-3.832, 3.832, 1.807], [-3.832, 6.387, 1.807], [1.278, 3.832, 1.807], [-1.278, 2.555, 2.71], [-1.278, 5.11, 2.71], [-1.278, 7.665, 2.71], [-3.832, 5.11, 2.71], [-3.832, 7.665, 2.71], [1.278, 5.11, 2.71], [-0.0, -0.014, 3.613], [0.002, 2.552, 3.606], [-0.003, 5.108, 3.607], [-2.555, 2.56, 3.612], [-2.552, 5.107, 3.619], [-2.558, 7.664, 3.619], [0.003, 3.83, 4.504], [0.0, 6.395, 4.511], [-0.004, 1.265, 4.508], [-2.564, 8.934, 4.524], [-2.55, 3.832, 4.518], [-2.56, 6.386, 4.526], [-1.276, 1.276, 5.378], [-1.261, 3.839, 5.409], [1.262, 3.815, 5.419], [-1.29, 6.421, 5.419], [-3.833, 6.347, 5.421], [-1.279, 8.933, 5.445], [1.262, 5.092, 6.313], [-1.261, 5.104, 6.322], [-1.257, 2.562, 6.315], [1.258, 2.55, 6.326], [-1.278, 7.676, 6.341], [-3.842, 5.087, 6.333], [0.003, 5.382, 7.041], [0.007, 2.259, 7.06], [-2.538, 2.583, 7.269], [-2.551, 5.128, 7.29], [-2.583, 10.182, 7.31], [-2.59, 7.666, 7.323], [0.021, 6.348, 8.084], [0.012, 1.302, 8.115], [-2.554, 6.394, 8.123], [-2.489, 3.834, 8.133], [-2.668, 8.938, 8.212], [-1.252, 6.317, 9.033], [-1.287, 9.045, 9.064], [-1.257, 1.309, 9.102], [-3.814, 6.393, 9.172], [-1.755, 3.892, 9.586], [1.792, 3.813, 9.892], [-0.392, 2.757, 10.753], [0.194, 6.972, 10.871], [-3.819, 4.928, 10.889], [-1.898, 5.882, 10.95], [-0.051, 4.826, 11.079], [-1.641, 7.981, 11.281], [-0.621, 0.706, 11.295], [-3.655, 7.016, 11.325], [-2.098, 3.853, 11.593], [0.657, 3.36, 12.702], [-2.387, 9.469, 12.694], [-0.818, 6.418, 12.746], [-1.338, 2.316, 12.764], [-2.889, 5.399, 12.767], [-2.647, 7.45, 13.296], [0.971, 5.392, 13.323], [-3.147, 3.345, 13.38], [0.432, 1.303, 13.277], [-1.091, 4.367, 13.363], [1.703, 3.862, 14.665], [0.18, 6.908, 14.717], [-3.914, 4.893, 14.654], [-0.338, 2.825, 14.657], [-1.869, 5.92, 14.655], [-1.604, 7.963, 15.302], [-0.57, 0.792, 15.305], [-2.121, 3.846, 15.297], [-3.677, 6.945, 15.261], [-0.089, 4.868, 15.288], [-2.396, 9.49, 16.634], [-1.324, 2.327, 16.671], [-2.927, 5.394, 16.473], [0.687, 3.334, 16.633], [-0.844, 6.42, 16.752]]}}, {"contact_face": "(10-10)", "contact_strains_percent": [6.4, 1.4], "area_angstrom2": 52.2, "formula": "B80Be76N87", "electron_barrier_eV": 3.97, "hole_barrier_eV": 1.81, "interface_energy_J_per_m2": 2.05, "rough_electron_barriers_at_the_semiconductors_upper_and_lower_faces_from_the_field_in_its_middle_eV": [5.11, 2.84], "k_mesh": [4, 4, 1], "largest_force_eV_per_angstrom": 0.243, "relaxation_settled": true, "thickest_mixed_layer_angstrom": 0.0, "contact_atoms": 76, "contact_atoms_over_3.6_angstrom_from_the_semiconductors": 36, "structure_from_the_learned_potential": {"lattice_angstrom": [[5.11, 5.11, 0.0], [-5.11, 5.11, 0.0], [-1.265, -3.847, 31.684]], "species": ["Be", "Be", "Be", "Be", "Be", "Be", "Be", "Be", "Be", "Be", "Be", "Be", "Be", "Be", "Be", "Be", "Be", "Be", "Be", "Be", "N", "N", "N", "N", "N", "N", "N", "B", "B", "B", "B", "B", "B", "B", "B", "N", "N", "N", "N", "N", "N", "N", "N", "B", "B", "B", "B", "B", "B", "B", "B", "N", "N", "N", "N", "N", "N", "N", "N", "B", "B", "B", "B", "B", "B", "B", "B", "N", "N", "N", "N", "N", "N", "N", "N", "B", "B", "B", "B", "B", "B", "B", "B", "N", "N", "N", "N", "N", "N", "N", "N", "B", "B", "B", "B", "B", "B", "B", "B", "N", "N", "N", "N", "N", "N", "N", "N", "B", "B", "B", "B", "B", "B", "B", "B", "N", "N", "N", "N", "N", "N", "N", "N", "B", "B", "B", "B", "B", "B", "B", "B", "N", "N", "N", "N", "N", "N", "N", "N", "B", "B", "B", "B", "B", "B", "B", "B", "N", "N", "N", "N", "N", "N", "N", "N", "B", "B", "B", "B", "B", "B", "B", "B", "N", "N", "N", "N", "N", "N", "N", "N", "B", "B", "B", "B", "B", "B", "B", "B", "N", "N", "N", "N", "N", "N", "N", "N", "Be", "Be", "Be", "Be", "Be", "Be", "Be", "Be", "Be", "Be", "Be", "Be", "Be", "Be", "Be", "Be", "Be", "Be", "Be", "Be", "Be", "Be", "Be", "Be", "Be", "Be", "Be", "Be", "Be", "Be", "Be", "Be", "Be", "Be", "Be", "Be", "Be", "Be", "Be", "Be", "Be", "Be", "Be", "Be", "Be", "Be", "Be", "Be", "Be", "Be", "Be", "Be", "Be", "Be", "Be", "Be"], "cartesian_positions_angstrom": [[3.37, 4.679, -11.434], [-0.812, 5.563, -11.432], [1.728, 2.99, -11.406], [0.831, 7.255, -11.401], [0.049, 1.289, -11.336], [-2.602, 3.845, -11.34], [-1.275, 7.677, -11.056], [-0.333, 3.424, -10.997], [2.892, 6.821, -10.989], [1.282, 5.122, -10.995], [-2.842, 6.005, -10.944], [0.289, 9.353, -10.939], [-1.448, 4.357, -9.587], [4.0, 5.871, -9.579], [-1.148, 8.946, -9.106], [-1.412, 6.399, -9.106], [1.193, 1.288, -9.096], [1.53, 6.413, -9.087], [-3.749, 3.84, -9.096], [1.02, 3.815, -9.091], [1.276, 5.112, -8.168], [-1.294, 5.033, -8.152], [3.844, 5.193, -8.14], [-1.279, 7.674, -8.141], [1.212, 2.559, -8.118], [1.33, 7.674, -8.121], [-3.829, 5.122, -8.118], [-0.0, 5.102, -7.292], [2.55, 5.123, -7.29], [-2.565, 5.1, -7.26], [-5.092, 5.124, -7.25], [-2.535, 7.674, -7.245], [-0.03, 7.657, -7.242], [0.271, 2.55, -7.031], [2.274, 7.67, -7.034], [2.558, 3.846, -6.333], [-0.01, 6.378, -6.333], [-0.014, 3.812, -6.329], [-2.541, 6.384, -6.321], [2.563, 6.408, -6.328], [-0.006, 1.3, -6.306], [-0.012, 8.939, -6.316], [-2.549, 3.816, -6.316], [-1.273, 6.384, -5.419], [-1.282, 8.944, -5.42], [-1.28, 1.293, -5.401], [1.305, 3.836, -5.401], [1.243, 6.384, -5.406], [-3.793, 6.383, -5.398], [-1.278, 3.82, -5.402], [1.241, 8.947, -5.393], [-3.832, 5.111, -4.516], [3.832, 5.115, -4.52], [1.274, 5.112, -4.525], [-1.278, 5.103, -4.52], [1.265, 7.665, -4.509], [1.286, 2.55, -4.508], [-1.274, 7.663, -4.513], [-1.279, 2.559, -4.505], [5.105, 5.111, -3.6], [0.001, 2.554, -3.602], [-2.558, 2.555, -3.602], [-2.549, 5.109, -3.602], [2.563, 2.557, -3.604], [2.556, 5.11, -3.607], [-0.004, 5.11, -3.604], [-0.004, 7.666, -3.6], [0.0, 1.278, -2.71], [0.0, 3.832, -2.71], [-2.555, 3.832, -2.71], [-2.555, 6.387, -2.71], [2.555, 3.832, -2.71], [2.555, 6.387, -2.71], [0.0, 6.387, -2.71], [0.0, 8.942, -2.71], [-3.832, 3.832, -1.807], [1.278, 1.278, -1.807], [3.832, 6.387, -1.807], [-1.278, 3.832, -1.807], [-1.278, 6.387, -1.807], [3.832, 3.832, -1.807], [1.278, 3.832, -1.807], [1.278, 6.387, -1.807], [-3.832, 5.11, -0.903], [1.278, 2.555, -0.903], [-1.278, 2.555, -0.903], [-1.278, 5.11, -0.903], [-1.278, 7.665, -0.903], [3.832, 5.11, -0.903], [1.278, 5.11, -0.903], [1.278, 7.665, -0.903], [-2.555, 2.555, 0.0], [-2.555, 5.11, 0.0], [5.11, 5.11, 0.0], [0.0, 2.555, 0.0], [0.0, 5.11, 0.0], [0.0, 7.665, 0.0], [2.555, 2.555, 0.0], [2.555, 5.11, 0.0], [-2.555, 3.832, 0.903], [-2.555, 6.387, 0.903], [0.0, 1.278, 0.903], [0.0, 3.832, 0.903], [0.0, 6.387, 0.903], [0.0, 8.942, 0.903], [2.555, 3.832, 0.903], [2.555, 6.387, 0.903], [3.832, 6.387, 1.807], [-1.278, 3.832, 1.807], [-3.832, 3.832, 1.807], [1.278, 1.278, 1.807], [1.278, 3.832, 1.807], [1.278, 6.387, 1.807], [-1.278, 6.387, 1.807], [3.832, 3.832, 1.807], [-1.278, 2.555, 2.71], [-1.278, 5.11, 2.71], [-3.832, 5.11, 2.71], [1.278, 2.555, 2.71], [1.278, 5.11, 2.71], [1.278, 7.665, 2.71], [-1.278, 7.665, 2.71], [3.832, 5.11, 2.71], [5.108, 5.117, 3.615], [0.005, 2.556, 3.613], [2.552, 7.668, 3.613], [-2.551, 5.113, 3.611], [2.552, 2.561, 3.612], [2.558, 5.116, 3.612], [-0.002, 5.117, 3.611], [0.005, 7.667, 3.613], [-0.002, 6.39, 4.51], [-0.0, 1.282, 4.51], [-2.557, 3.837, 4.506], [2.555, 3.838, 4.509], [2.558, 6.391, 4.508], [0.001, 3.838, 4.506], [0.002, 8.946, 4.505], [-2.555, 6.39, 4.507], [-1.278, 3.838, 5.412], [-1.274, 8.945, 5.412], [3.834, 6.392, 5.407], [-1.278, 6.394, 5.41], [1.28, 6.392, 5.411], [1.278, 8.947, 5.408], [1.279, 3.838, 5.412], [-3.833, 6.392, 5.411], [-1.274, 5.12, 6.302], [3.832, 5.116, 6.3], [1.274, 7.672, 6.302], [-1.275, 2.555, 6.306], [-1.279, 7.666, 6.309], [1.276, 5.112, 6.31], [1.282, 2.561, 6.3], [-3.833, 5.111, 6.305], [-2.55, 5.116, 7.203], [2.552, 7.672, 7.204], [-0.004, 10.225, 7.207], [-0.0, 5.117, 7.211], [0.01, 2.563, 7.205], [0.001, 7.67, 7.21], [2.558, 5.116, 7.211], [-2.556, 7.671, 7.209], [0.001, 1.285, 8.095], [-2.555, 3.839, 8.095], [2.549, 6.395, 8.1], [-2.554, 6.393, 8.098], [-0.006, 8.946, 8.098], [0.007, 3.841, 8.099], [0.002, 6.393, 8.108], [2.555, 3.837, 8.105], [-3.829, 6.39, 9.012], [3.831, 6.397, 9.009], [1.275, 8.951, 9.007], [-1.272, 3.838, 9.009], [1.274, 6.396, 9.036], [-1.282, 8.952, 9.032], [-1.272, 6.391, 9.032], [1.286, 3.834, 9.033], [-1.276, 2.562, 9.884], [-3.83, 5.114, 9.884], [1.283, 2.551, 9.895], [3.836, 5.127, 9.893], [1.282, 7.683, 9.894], [-1.272, 5.106, 9.895], [-1.273, 7.673, 9.925], [1.284, 5.115, 9.926], [-0.005, 0.045, 10.831], [-2.559, 2.6, 10.831], [0.01, 2.525, 10.828], [-2.544, 5.079, 10.828], [2.584, 5.218, 10.846], [0.028, 7.774, 10.845], [-2.573, 7.567, 10.845], [-0.018, 5.012, 10.844], [-1.264, 7.672, 12.738], [1.291, 5.118, 12.738], [0.381, 9.314, 12.768], [2.936, 6.76, 12.769], [-0.36, 3.474, 12.768], [-2.915, 6.029, 12.77], [-2.545, 3.839, 13.046], [0.01, 1.285, 13.046], [1.754, 3.0, 13.147], [-0.802, 5.555, 13.148], [0.83, 7.232, 13.147], [3.384, 4.677, 13.146], [-2.081, 6.828, 14.606], [0.475, 4.274, 14.606], [-3.819, 5.113, 14.548], [-1.265, 2.559, 14.548], [-0.446, 8.51, 14.607], [2.111, 5.956, 14.608], [0.865, 2.126, 15.02], [-1.689, 4.681, 15.023], [4.277, 5.547, 15.023], [1.72, 8.101, 15.026], [2.568, 3.837, 15.099], [0.014, 6.392, 15.102], [-2.968, 5.963, 16.466], [-0.415, 3.411, 16.46], [0.444, 9.368, 16.461], [2.998, 6.816, 16.468], [-1.265, 7.668, 16.479], [1.292, 5.111, 16.478], [0.015, 1.281, 16.936], [-2.54, 3.835, 16.942], [3.421, 4.679, 16.961], [0.863, 7.236, 16.969], [1.718, 2.99, 16.963], [-0.834, 5.543, 16.97], [-3.818, 5.102, 18.343], [-1.263, 2.565, 18.344], [-0.427, 8.509, 18.387], [2.123, 5.947, 18.387], [-2.097, 6.827, 18.387], [0.452, 4.265, 18.386], [4.28, 5.555, 18.813], [1.707, 8.089, 18.828], [2.567, 3.831, 18.888], [0.013, 6.387, 18.905], [0.857, 2.114, 18.815], [-1.68, 4.687, 18.829]]}, "structure_relaxed_in_r2scan": {"lattice_angstrom": [[5.11, 5.11, 0.0], [-5.11, 5.11, 0.0], [-1.258, -3.818, 31.336]], "species": ["Be", "Be", "Be", "Be", "Be", "Be", "Be", "Be", "Be", "Be", "Be", "Be", "Be", "Be", "Be", "Be", "Be", "Be", "Be", "Be", "N", "N", "N", "N", "N", "N", "N", "B", "B", "B", "B", "B", "B", "B", "B", "N", "N", "N", "N", "N", "N", "N", "N", "B", "B", "B", "B", "B", "B", "B", "B", "N", "N", "N", "N", "N", "N", "N", "N", "B", "B", "B", "B", "B", "B", "B", "B", "N", "N", "N", "N", "N", "N", "N", "N", "B", "B", "B", "B", "B", "B", "B", "B", "N", "N", "N", "N", "N", "N", "N", "N", "B", "B", "B", "B", "B", "B", "B", "B", "N", "N", "N", "N", "N", "N", "N", "N", "B", "B", "B", "B", "B", "B", "B", "B", "N", "N", "N", "N", "N", "N", "N", "N", "B", "B", "B", "B", "B", "B", "B", "B", "N", "N", "N", "N", "N", "N", "N", "N", "B", "B", "B", "B", "B", "B", "B", "B", "N", "N", "N", "N", "N", "N", "N", "N", "B", "B", "B", "B", "B", "B", "B", "B", "N", "N", "N", "N", "N", "N", "N", "N", "B", "B", "B", "B", "B", "B", "B", "B", "N", "N", "N", "N", "N", "N", "N", "N", "Be", "Be", "Be", "Be", "Be", "Be", "Be", "Be", "Be", "Be", "Be", "Be", "Be", "Be", "Be", "Be", "Be", "Be", "Be", "Be", "Be", "Be", "Be", "Be", "Be", "Be", "Be", "Be", "Be", "Be", "Be", "Be", "Be", "Be", "Be", "Be", "Be", "Be", "Be", "Be", "Be", "Be", "Be", "Be", "Be", "Be", "Be", "Be", "Be", "Be", "Be", "Be", "Be", "Be", "Be", "Be"], "cartesian_positions_angstrom": [[3.305, 4.642, -11.208], [-0.769, 5.573, -11.212], [1.723, 2.943, -11.173], [0.816, 7.273, -11.172], [0.086, 1.31, -11.156], [-2.652, 3.798, -11.158], [-1.285, 7.663, -11.129], [-0.392, 3.409, -11.127], [2.934, 6.807, -11.121], [1.267, 5.108, -11.143], [-2.858, 5.936, -11.035], [0.288, 9.391, -11.032], [-1.454, 4.325, -9.542], [4.003, 5.882, -9.545], [-1.234, 8.94, -9.109], [-1.32, 6.379, -9.105], [1.158, 1.263, -9.098], [1.448, 6.383, -9.092], [-3.72, 3.833, -9.1], [1.112, 3.826, -9.09], [1.28, 5.106, -8.157], [-1.287, 5.014, -8.136], [3.84, 5.193, -8.14], [-1.277, 7.661, -8.148], [1.213, 2.551, -8.121], [1.34, 7.656, -8.12], [-3.832, 5.104, -8.116], [0.009, 5.096, -7.288], [2.55, 5.117, -7.29], [-2.573, 5.096, -7.264], [-5.094, 5.12, -7.268], [-2.529, 7.667, -7.244], [-0.027, 7.66, -7.243], [0.282, 2.55, -7.03], [2.275, 7.663, -7.032], [2.561, 3.842, -6.338], [-0.008, 6.376, -6.337], [-0.006, 3.817, -6.325], [-2.546, 6.382, -6.327], [2.56, 6.393, -6.33], [-0.007, 1.29, -6.314], [-0.008, 8.946, -6.329], [-2.548, 3.812, -6.314], [-1.275, 6.377, -5.429], [-1.279, 8.951, -5.433], [-1.28, 1.292, -5.407], [1.315, 3.84, -5.404], [1.241, 6.377, -5.408], [-3.797, 6.382, -5.402], [-1.277, 3.813, -5.404], [1.24, 8.947, -5.401], [-3.83, 5.11, -4.515], [3.832, 5.118, -4.519], [1.275, 5.11, -4.517], [-1.276, 5.098, -4.519], [1.269, 7.661, -4.513], [1.284, 2.554, -4.513], [-1.279, 7.665, -4.527], [-1.277, 2.551, -4.505], [5.107, 5.113, -3.606], [0.003, 2.555, -3.603], [-2.557, 2.554, -3.602], [-2.549, 5.108, -3.605], [2.561, 2.556, -3.61], [2.558, 5.111, -3.606], [-0.005, 5.108, -3.605], [-0.009, 7.664, -3.61], [0.0, 1.278, -2.71], [0.0, 3.832, -2.71], [-2.555, 3.832, -2.71], [-2.555, 6.387, -2.71], [2.555, 3.832, -2.71], [2.555, 6.387, -2.71], [0.0, 6.387, -2.71], [0.0, 8.942, -2.71], [-3.832, 3.832, -1.807], [1.278, 1.278, -1.807], [3.832, 6.387, -1.807], [-1.278, 3.832, -1.807], [-1.278, 6.387, -1.807], [3.832, 3.832, -1.807], [1.278, 3.832, -1.807], [1.278, 6.387, -1.807], [-3.832, 5.11, -0.903], [1.278, 2.555, -0.903], [-1.278, 2.555, -0.903], [-1.278, 5.11, -0.903], [-1.278, 7.665, -0.903], [3.832, 5.11, -0.903], [1.278, 5.11, -0.903], [1.278, 7.665, -0.903], [-2.555, 2.555, 0.0], [-2.555, 5.11, 0.0], [5.11, 5.11, 0.0], [0.0, 2.555, 0.0], [0.0, 5.11, 0.0], [0.0, 7.665, 0.0], [2.555, 2.555, 0.0], [2.555, 5.11, 0.0], [-2.555, 3.832, 0.903], [-2.555, 6.387, 0.903], [0.0, 1.278, 0.903], [0.0, 3.832, 0.903], [0.0, 6.387, 0.903], [0.0, 8.942, 0.903], [2.555, 3.832, 0.903], [2.555, 6.387, 0.903], [3.832, 6.387, 1.807], [-1.278, 3.832, 1.807], [-3.832, 3.832, 1.807], [1.278, 1.278, 1.807], [1.278, 3.832, 1.807], [1.278, 6.387, 1.807], [-1.278, 6.387, 1.807], [3.832, 3.832, 1.807], [-1.278, 2.555, 2.71], [-1.278, 5.11, 2.71], [-3.832, 5.11, 2.71], [1.278, 2.555, 2.71], [1.278, 5.11, 2.71], [1.278, 7.665, 2.71], [-1.278, 7.665, 2.71], [3.832, 5.11, 2.71], [5.108, 5.113, 3.621], [0.001, 2.555, 3.62], [2.554, 7.666, 3.621], [-2.554, 5.106, 3.619], [2.554, 2.555, 3.62], [2.556, 5.11, 3.62], [-0.001, 5.106, 3.618], [0.0, 7.664, 3.62], [-0.002, 6.384, 4.512], [0.002, 1.28, 4.515], [-2.56, 3.833, 4.517], [2.558, 3.832, 4.513], [2.558, 6.388, 4.514], [0.004, 3.831, 4.516], [0.001, 8.943, 4.51], [-2.553, 6.385, 4.512], [-1.278, 3.829, 5.428], [-1.274, 8.943, 5.428], [3.834, 6.385, 5.426], [-1.277, 6.386, 5.43], [1.277, 6.387, 5.426], [1.273, 8.94, 5.428], [1.282, 3.832, 5.428], [-3.831, 6.387, 5.429], [-1.276, 5.107, 6.32], [3.833, 5.112, 6.322], [1.283, 7.666, 6.321], [-1.276, 2.55, 6.323], [-1.28, 7.664, 6.322], [1.276, 5.108, 6.322], [1.276, 2.555, 6.32], [-3.827, 5.106, 6.321], [-2.552, 5.112, 7.236], [2.556, 7.662, 7.238], [0.002, 10.214, 7.232], [-0.001, 5.11, 7.232], [0.002, 2.551, 7.236], [0.002, 7.664, 7.228], [2.555, 5.103, 7.233], [-2.557, 7.663, 7.231], [-0.002, 1.272, 8.127], [-2.552, 3.833, 8.129], [2.559, 6.382, 8.125], [-2.551, 6.388, 8.129], [0.0, 8.938, 8.127], [-0.0, 3.831, 8.123], [0.003, 6.388, 8.122], [2.558, 3.826, 8.127], [-3.83, 6.381, 9.041], [3.831, 6.387, 9.044], [1.277, 8.938, 9.042], [-1.273, 3.828, 9.043], [1.278, 6.381, 9.039], [-1.276, 8.935, 9.041], [-1.27, 6.385, 9.041], [1.278, 3.831, 9.038], [-1.276, 2.552, 9.942], [-3.831, 5.105, 9.939], [1.283, 2.556, 9.926], [3.833, 5.1, 9.927], [1.277, 7.655, 9.931], [-1.274, 5.111, 9.933], [-1.272, 7.659, 9.929], [1.279, 5.108, 9.928], [-0.008, 0.016, 10.833], [-2.562, 2.579, 10.835], [0.014, 2.535, 10.834], [-2.545, 5.08, 10.836], [2.553, 5.125, 10.812], [-0.001, 7.684, 10.822], [-2.547, 7.633, 10.814], [0.007, 5.074, 10.822], [-1.275, 7.682, 12.858], [1.294, 5.127, 12.857], [0.435, 9.376, 12.95], [2.985, 6.817, 12.967], [-0.416, 3.432, 12.942], [-2.966, 5.991, 12.964], [-2.546, 3.848, 12.975], [0.009, 1.293, 12.954], [1.702, 2.997, 12.917], [-0.836, 5.553, 12.951], [0.856, 7.256, 12.951], [3.428, 4.702, 12.917], [-2.089, 6.834, 14.776], [0.472, 4.279, 14.746], [-3.818, 5.125, 14.749], [-1.269, 2.569, 14.747], [-0.449, 8.524, 14.751], [2.111, 5.968, 14.777], [0.889, 2.147, 14.754], [-1.659, 4.702, 14.792], [4.243, 5.547, 14.754], [1.681, 8.102, 14.792], [2.566, 3.846, 14.796], [0.011, 6.401, 14.844], [-2.98, 5.981, 16.564], [-0.427, 3.437, 16.525], [0.449, 9.366, 16.528], [3.003, 6.822, 16.564], [-1.265, 7.686, 16.546], [1.286, 5.116, 16.544], [0.012, 1.292, 16.562], [-2.544, 3.846, 16.602], [3.432, 4.697, 16.57], [0.871, 7.237, 16.628], [1.7, 2.995, 16.571], [-0.849, 5.565, 16.63], [-3.841, 5.106, 18.324], [-1.249, 2.591, 18.322], [-0.43, 8.564, 18.33], [2.107, 5.992, 18.358], [-2.089, 6.814, 18.36], [0.446, 4.242, 18.326], [4.234, 5.587, 18.354], [1.696, 8.116, 18.403], [2.563, 3.848, 18.38], [0.009, 6.402, 18.478], [0.895, 2.109, 18.356], [-1.677, 4.69, 18.403]]}}, {"contact_face": "(10-10)", "contact_strains_percent": [-0.1, -5.5], "area_angstrom2": 45.7, "formula": "B62Be74N67", "electron_barrier_eV": 2.26, "hole_barrier_eV": 3.52, "interface_energy_J_per_m2": 2.42, "rough_electron_barriers_at_the_semiconductors_upper_and_lower_faces_from_the_field_in_its_middle_eV": [2.45, 2.07], "k_mesh": [6, 4, 1], "largest_force_eV_per_angstrom": 0.162, "relaxation_settled": true, "thickest_mixed_layer_angstrom": 1.1, "contact_atoms": 74, "contact_atoms_over_3.6_angstrom_from_the_semiconductors": 40, "structure_from_the_learned_potential": {"lattice_angstrom": [[2.555, 5.11, 0.0], [-7.665, 2.555, 0.0], [-1.969, 2.363, 30.132]], "species": ["Be", "Be", "Be", "Be", "Be", "Be", "Be", "Be", "Be", "Be", "Be", "Be", "Be", "Be", "Be", "Be", "Be", "Be", "Be", "Be", "Be", "Be", "Be", "N", "N", "N", "N", "N", "B", "B", "B", "Be", "B", "B", "B", "N", "N", "N", "N", "N", "N", "N", "B", "B", "B", "B", "B", "B", "B", "N", "N", "N", "N", "N", "N", "N", "B", "B", "B", "B", "B", "B", "B", "N", "N", "N", "N", "N", "N", "N", "B", "B", "B", "B", "B", "B", "B", "N", "N", "N", "N", "N", "N", "N", "B", "B", "B", "B", "B", "B", "B", "N", "N", "N", "N", "N", "N", "N", "B", "B", "B", "B", "B", "B", "B", "N", "N", "N", "N", "N", "N", "N", "B", "B", "B", "B", "B", "B", "B", "N", "N", "N", "N", "N", "N", "N", "B", "B", "B", "B", "B", "B", "B", "N", "N", "N", "N", "N", "N", "N", "B", "B", "B", "B", "B", "B", "B", "N", "N", "N", "N", "N", "N", "Be", "Be", "Be", "Be", "Be", "Be", "Be", "Be", "Be", "Be", "Be", "Be", "Be", "Be", "Be", "Be", "Be", "Be", "Be", "Be", "Be", "Be", "Be", "Be", "Be", "Be", "Be", "Be", "Be", "Be", "Be", "Be", "Be", "Be", "Be", "Be", "Be", "Be", "Be", "Be", "Be", "Be", "Be", "Be", "Be", "Be", "Be", "Be", "Be", "Be"], "cartesian_positions_angstrom": [[-0.005, 2.454, -12.608], [-0.436, 4.608, -12.598], [-7.255, 2.835, -12.594], [-4.274, 5.833, -12.57], [-3.407, 1.606, -12.547], [-3.848, 3.723, -12.529], [-2.139, 4.137, -11.292], [-2.552, 6.28, -11.286], [-5.541, 3.324, -11.261], [-5.954, 5.456, -11.259], [-1.736, 1.998, -11.246], [1.229, 5.013, -11.213], [0.197, 1.379, -10.823], [-0.229, 3.484, -10.796], [-4.448, 6.947, -10.614], [-3.642, 2.694, -10.528], [-4.008, 4.823, -10.488], [-0.78, 5.572, -10.133], [1.324, 3.803, -9.163], [-1.225, 1.302, -9.148], [-1.639, 3.84, -9.152], [-6.154, 3.752, -9.122], [-2.64, 6.444, -9.125], [-1.298, 5.329, -8.419], [1.334, 5.104, -8.171], [-6.2, 2.395, -8.153], [-6.356, 5.063, -8.128], [-1.334, 2.596, -8.126], [0.041, 5.161, -7.359], [-5.098, 7.606, -7.299], [-0.018, 2.561, -7.27], [-2.305, 5.144, -7.191], [-5.388, 5.088, -7.072], [-2.286, 2.551, -7.05], [-5.361, 2.542, -7.017], [-0.013, 3.852, -6.362], [-2.57, 1.28, -6.352], [0.008, 1.253, -6.347], [-5.092, 6.348, -6.346], [-5.071, 3.832, -6.34], [-2.587, 3.787, -6.33], [-2.546, 6.445, -6.252], [1.246, 3.846, -5.412], [-1.253, 1.26, -5.408], [-1.25, 3.833, -5.402], [-3.814, 3.826, -5.389], [-3.827, 1.301, -5.378], [-3.847, 6.368, -5.378], [-6.452, 3.83, -5.368], [-1.264, 2.55, -4.519], [1.265, 2.556, -4.521], [1.269, 5.107, -4.525], [-1.275, 5.11, -4.515], [-3.832, 5.1, -4.506], [-6.41, 2.548, -4.516], [-3.827, 2.566, -4.501], [2.546, 5.11, -3.6], [-0.005, 2.556, -3.594], [-5.115, 2.556, -3.604], [-5.116, 5.109, -3.6], [-0.0, 5.11, -3.602], [-2.554, 2.557, -3.602], [-2.55, 5.11, -3.596], [0.0, 1.278, -2.71], [0.0, 3.832, -2.71], [-5.11, 3.832, -2.71], [-5.11, 6.387, -2.71], [-2.555, 1.278, -2.71], [-2.555, 3.832, -2.71], [-2.555, 6.387, -2.71], [-3.832, 6.387, -1.807], [-6.387, 3.832, -1.807], [-1.278, 6.387, -1.807], [-3.832, 3.832, -1.807], [1.278, 3.832, -1.807], [-1.278, 1.278, -1.807], [-1.278, 3.832, -1.807], [-6.387, 2.555, -0.903], [-6.387, 5.11, -0.903], [-3.832, 2.555, -0.903], [-3.832, 5.11, -0.903], [1.278, 5.11, -0.903], [-1.278, 2.555, -0.903], [-1.278, 5.11, -0.903], [-2.555, 5.11, 0.0], [-5.11, 2.555, 0.0], [0.0, 5.11, 0.0], [-2.555, 2.555, 0.0], [-5.11, 5.11, 0.0], [0.0, 0.0, 0.0], [0.0, 2.555, 0.0], [-2.555, 6.387, 0.903], [-5.11, 3.832, 0.903], [-2.555, 1.278, 0.903], [-2.555, 3.832, 0.903], [-5.11, 6.387, 0.903], [0.0, 1.278, 0.903], [0.0, 3.832, 0.903], [-1.278, 3.832, 1.807], [-1.278, 6.387, 1.807], [1.278, 3.832, 1.807], [-1.278, 1.278, 1.807], [-3.832, 3.832, 1.807], [-3.832, 6.387, 1.807], [-6.387, 3.832, 1.807], [-1.278, 5.11, 2.71], [-3.832, 2.555, 2.71], [1.278, 5.11, 2.71], [-1.278, 2.555, 2.71], [-3.832, 5.11, 2.71], [-6.387, 2.555, 2.71], [-6.387, 5.11, 2.71], [0.003, 2.555, 3.599], [0.0, 5.117, 3.594], [-5.106, 5.108, 3.607], [0.005, -0.016, 3.6], [-2.559, 2.566, 3.6], [-2.56, 5.116, 3.607], [-5.107, 2.548, 3.605], [-2.561, 1.289, 4.493], [0.002, 1.26, 4.497], [0.006, 3.84, 4.499], [-2.56, 3.848, 4.518], [-2.562, 6.385, 4.525], [-5.109, 6.373, 4.521], [-5.122, 3.828, 4.514], [-1.281, 1.272, 5.336], [-1.265, 3.854, 5.375], [-6.39, 3.79, 5.397], [-3.835, 1.323, 5.392], [1.273, 3.823, 5.384], [-3.836, 6.372, 5.444], [-3.846, 3.844, 5.437], [-1.258, 2.573, 6.273], [1.256, 5.091, 6.299], [-1.256, 5.118, 6.312], [1.258, 2.556, 6.317], [-3.829, 2.572, 6.331], [-6.415, 2.538, 6.333], [-3.842, 5.105, 6.368], [-0.014, 2.275, 6.997], [0.006, 5.4, 7.014], [-2.516, 2.59, 7.228], [-5.132, 2.546, 7.254], [2.524, 5.085, 7.261], [-5.142, 5.122, 7.288], [-2.523, 5.104, 7.269], [-2.534, 1.251, 8.068], [-0.026, 1.339, 8.075], [-2.372, 3.825, 8.119], [-5.27, 6.399, 8.167], [-2.593, 6.394, 8.159], [-5.105, 3.798, 8.197], [-3.691, 3.745, 9.002], [-6.465, 4.242, 9.04], [-3.925, 6.168, 9.052], [-1.233, 6.253, 9.066], [-1.284, 1.334, 9.123], [-1.668, 3.903, 9.656], [-5.224, 2.657, 9.834], [1.668, 3.995, 9.676], [-0.234, 5.176, 10.799], [0.097, 3.043, 10.806], [-3.292, 2.376, 10.852], [-3.652, 4.442, 10.988], [-7.088, 3.43, 10.969], [-4.107, 6.545, 11.086], [-5.636, 5.018, 11.403], [-2.145, 5.915, 11.452], [-1.358, 1.615, 11.525], [1.636, 4.576, 11.694], [-1.774, 3.75, 11.739], [-5.177, 2.924, 11.845], [-0.06, 4.176, 12.883], [-3.042, 1.197, 12.852], [-3.889, 5.435, 12.89], [-3.464, 3.316, 12.958], [-6.887, 2.464, 12.963], [0.361, 2.042, 12.849], [-1.133, 0.55, 13.6], [-1.553, 2.674, 13.62], [-4.946, 1.837, 13.654], [-1.964, 4.807, 13.626], [-5.395, 3.957, 13.66], [-5.818, 6.092, 13.63], [-0.267, 5.236, 14.888], [-3.252, 2.257, 14.924], [-4.107, 6.515, 14.907], [-3.684, 4.392, 14.91], [-7.099, 3.531, 14.9], [0.148, 3.103, 14.881], [-1.334, 1.614, 15.605], [-1.766, 3.744, 15.6], [-5.178, 2.898, 15.629], [-2.184, 5.871, 15.583], [-5.604, 5.029, 15.601], [1.641, 4.592, 15.618], [-3.046, 1.184, 16.874], [-3.475, 3.326, 16.897], [-6.88, 2.472, 16.9], [-3.898, 5.458, 16.887], [0.375, 2.038, 16.896], [-0.063, 4.159, 16.882]]}, "structure_relaxed_in_r2scan": {"lattice_angstrom": [[2.555, 5.11, 0.0], [-7.665, 2.555, 0.0], [-1.867, 2.255, 30.226]], "species": ["Be", "Be", "Be", "Be", "Be", "Be", "Be", "Be", "Be", "Be", "Be", "Be", "Be", "Be", "Be", "Be", "Be", "Be", "Be", "Be", "Be", "Be", "Be", "N", "N", "N", "N", "N", "B", "B", "B", "Be", "B", "B", "B", "N", "N", "N", "N", "N", "N", "N", "B", "B", "B", "B", "B", "B", "B", "N", "N", "N", "N", "N", "N", "N", "B", "B", "B", "B", "B", "B", "B", "N", "N", "N", "N", "N", "N", "N", "B", "B", "B", "B", "B", "B", "B", "N", "N", "N", "N", "N", "N", "N", "B", "B", "B", "B", "B", "B", "B", "N", "N", "N", "N", "N", "N", "N", "B", "B", "B", "B", "B", "B", "B", "N", "N", "N", "N", "N", "N", "N", "B", "B", "B", "B", "B", "B", "B", "N", "N", "N", "N", "N", "N", "N", "B", "B", "B", "B", "B", "B", "B", "N", "N", "N", "N", "N", "N", "N", "B", "B", "B", "B", "B", "B", "B", "N", "N", "N", "N", "N", "N", "Be", "Be", "Be", "Be", "Be", "Be", "Be", "Be", "Be", "Be", "Be", "Be", "Be", "Be", "Be", "Be", "Be", "Be", "Be", "Be", "Be", "Be", "Be", "Be", "Be", "Be", "Be", "Be", "Be", "Be", "Be", "Be", "Be", "Be", "Be", "Be", "Be", "Be", "Be", "Be", "Be", "Be", "Be", "Be", "Be", "Be", "Be", "Be", "Be", "Be"], "cartesian_positions_angstrom": [[-0.045, 2.561, -12.657], [-0.493, 4.695, -12.63], [-7.299, 2.954, -12.652], [-4.333, 5.939, -12.603], [-3.473, 1.707, -12.563], [-3.913, 3.829, -12.525], [-2.192, 4.26, -11.27], [-2.605, 6.371, -11.283], [-5.621, 3.404, -11.275], [-6.023, 5.533, -11.291], [-1.853, 2.104, -11.161], [1.116, 5.119, -11.196], [0.116, 1.475, -10.844], [-0.29, 3.572, -10.827], [-4.564, 7.04, -10.73], [-3.744, 2.788, -10.499], [-4.096, 4.932, -10.422], [-0.838, 5.692, -10.028], [1.337, 3.81, -9.185], [-1.25, 1.301, -9.163], [-1.612, 3.854, -9.135], [-6.224, 3.761, -9.14], [-2.951, 6.442, -9.19], [-1.246, 5.31, -8.377], [1.331, 5.104, -8.173], [-6.235, 2.434, -8.115], [-6.369, 5.069, -8.135], [-1.326, 2.59, -8.113], [0.023, 5.171, -7.388], [-5.11, 7.624, -7.313], [-0.007, 2.566, -7.29], [-2.384, 5.147, -7.261], [-5.357, 5.101, -7.121], [-2.278, 2.553, -7.055], [-5.355, 2.548, -7.019], [-0.008, 3.855, -6.363], [-2.562, 1.286, -6.342], [0.009, 1.26, -6.334], [-5.1, 6.359, -6.341], [-5.082, 3.842, -6.334], [-2.575, 3.792, -6.323], [-2.543, 6.443, -6.257], [1.245, 3.85, -5.438], [-1.254, 1.262, -5.426], [-1.25, 3.842, -5.433], [-3.809, 3.825, -5.411], [-3.825, 1.297, -5.407], [-3.843, 6.371, -5.402], [-6.445, 3.833, -5.385], [-1.264, 2.553, -4.521], [1.267, 2.562, -4.517], [1.278, 5.11, -4.519], [-1.275, 5.114, -4.524], [-3.825, 5.106, -4.512], [-6.402, 2.553, -4.503], [-3.827, 2.56, -4.498], [2.55, 5.109, -3.604], [-0.007, 2.556, -3.608], [-5.109, 2.556, -3.607], [-5.109, 5.108, -3.614], [-0.004, 5.11, -3.617], [-2.547, 2.558, -3.613], [-2.547, 5.109, -3.613], [0.0, 1.278, -2.71], [0.0, 3.832, -2.71], [-5.11, 3.832, -2.71], [-5.11, 6.387, -2.71], [-2.555, 1.278, -2.71], [-2.555, 3.832, -2.71], [-2.555, 6.387, -2.71], [-3.832, 6.387, -1.807], [-6.387, 3.832, -1.807], [-1.278, 6.387, -1.807], [-3.832, 3.832, -1.807], [1.278, 3.832, -1.807], [-1.278, 1.278, -1.807], [-1.278, 3.832, -1.807], [-6.387, 2.555, -0.903], [-6.387, 5.11, -0.903], [-3.832, 2.555, -0.903], [-3.832, 5.11, -0.903], [1.278, 5.11, -0.903], [-1.278, 2.555, -0.903], [-1.278, 5.11, -0.903], [-2.555, 5.11, 0.0], [-5.11, 2.555, 0.0], [0.0, 5.11, 0.0], [-2.555, 2.555, 0.0], [-5.11, 5.11, 0.0], [0.0, 0.0, 0.0], [0.0, 2.555, 0.0], [-2.555, 6.387, 0.903], [-5.11, 3.832, 0.903], [-2.555, 1.278, 0.903], [-2.555, 3.832, 0.903], [-5.11, 6.387, 0.903], [0.0, 1.278, 0.903], [0.0, 3.832, 0.903], [-1.278, 3.832, 1.807], [-1.278, 6.387, 1.807], [1.278, 3.832, 1.807], [-1.278, 1.278, 1.807], [-3.832, 3.832, 1.807], [-3.832, 6.387, 1.807], [-6.387, 3.832, 1.807], [-1.278, 5.11, 2.71], [-3.832, 2.555, 2.71], [1.278, 5.11, 2.71], [-1.278, 2.555, 2.71], [-3.832, 5.11, 2.71], [-6.387, 2.555, 2.71], [-6.387, 5.11, 2.71], [0.004, 2.554, 3.602], [-0.001, 5.11, 3.601], [-5.11, 5.105, 3.623], [0.003, -0.012, 3.612], [-2.557, 2.566, 3.61], [-2.557, 5.111, 3.622], [-5.112, 2.553, 3.622], [-2.557, 1.287, 4.499], [0.008, 1.266, 4.502], [0.004, 3.832, 4.496], [-2.554, 3.84, 4.519], [-2.563, 6.389, 4.524], [-5.113, 6.378, 4.523], [-5.112, 3.828, 4.524], [-1.275, 1.274, 5.362], [-1.262, 3.847, 5.397], [-6.378, 3.786, 5.422], [-3.844, 1.318, 5.412], [1.267, 3.82, 5.412], [-3.839, 6.374, 5.464], [-3.837, 3.839, 5.458], [-1.258, 2.565, 6.281], [1.259, 5.095, 6.309], [-1.258, 5.115, 6.308], [1.263, 2.549, 6.333], [-3.824, 2.571, 6.336], [-6.403, 2.538, 6.348], [-3.838, 5.103, 6.365], [-0.015, 2.275, 7.026], [-0.001, 5.399, 7.035], [-2.513, 2.586, 7.263], [-5.12, 2.537, 7.298], [2.527, 5.086, 7.292], [-5.128, 5.11, 7.334], [-2.517, 5.106, 7.3], [-2.539, 1.257, 8.068], [-0.041, 1.331, 8.091], [-2.367, 3.822, 8.134], [-5.238, 6.401, 8.188], [-2.563, 6.375, 8.148], [-5.106, 3.801, 8.213], [-3.683, 3.772, 9.05], [-6.482, 4.148, 9.067], [-3.866, 6.236, 9.095], [-1.231, 6.358, 9.106], [-1.316, 1.345, 9.137], [-1.685, 3.955, 9.683], [-5.17, 2.808, 10.023], [1.695, 3.98, 9.686], [-0.216, 5.201, 10.84], [0.132, 3.042, 10.843], [-3.261, 2.399, 10.877], [-3.609, 4.49, 11.014], [-7.032, 3.445, 11.038], [-4.057, 6.568, 11.153], [-5.591, 5.02, 11.382], [-2.116, 5.945, 11.554], [-1.329, 1.629, 11.538], [1.67, 4.588, 11.735], [-1.742, 3.776, 11.788], [-5.124, 2.99, 11.986], [-0.018, 4.189, 12.973], [-2.999, 1.203, 12.902], [-3.848, 5.416, 12.955], [-3.406, 3.325, 13.062], [-6.846, 2.459, 13.043], [0.421, 2.058, 12.886], [-1.087, 0.56, 13.679], [-1.503, 2.685, 13.694], [-4.902, 1.838, 13.75], [-1.924, 4.823, 13.718], [-5.331, 3.974, 13.796], [-5.767, 6.108, 13.714], [-0.212, 5.236, 14.947], [-3.202, 2.261, 14.998], [-4.06, 6.508, 15.008], [-3.623, 4.409, 15.023], [-7.049, 3.511, 14.995], [0.208, 3.08, 14.943], [-1.287, 1.616, 15.658], [-1.704, 3.743, 15.661], [-5.123, 2.894, 15.692], [-2.13, 5.872, 15.65], [-5.554, 5.026, 15.68], [1.687, 4.598, 15.682], [-2.997, 1.184, 16.959], [-3.43, 3.324, 17.031], [-6.828, 2.461, 16.988], [-3.852, 5.452, 16.997], [0.423, 2.037, 16.971], [-0.003, 4.159, 16.935]]}}], "notes_on_the_results": {"notes": ["in cells 1, 2, 3 and 4 the two interfaces together hold much more N than the semiconductor's formula gives, as the search could add and remove atoms; a real contact with less N to draw on could have another barrier", "at hole barriers under 0.68 eV the Fermi level is inside r²SCAN's own valence band, whose holes may hold the barrier up", "the search could add or remove atoms at the chemical potentials given, as if from a reservoir, and the interface energy includes what that gained; had the two crystals been their only source, with pure elements left over, the same cells would give 3.43 J/m², or less if those elements reacted in turn"]}, "run_times": ["structure search with the learned potential PET-MAD, 4 runs (172 to 267 atoms): 1,057 to 1,997 s each on 16 vCPUs (AMD EPYC, Intel Xeon).", "r²SCAN relaxation in our DFT code, 4 runs (172 to 267 atoms): 157 to 398 s each on 16 vCPUs (AMD EPYC).", "r²SCAN single point in our DFT code (267 atoms): 1,127 s on 16 vCPUs (Intel Xeon).", "r²SCAN single point in our DFT code, 3 runs (172 to 243 atoms): 68 to 236 s each on 16 vCPUs (AMD EPYC, Intel Xeon)."]}